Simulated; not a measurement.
{"formula": "CH3Cl3Sn", "space_group": "Pnma", "property": "relaxed structure and formation energy", "method": {"name": "r²SCAN+rVV10", "program": "dft", "known_error": "On molecular and organic crystals with hydrogen in our tests, none with a Hubbard U, it put 14 formation energies 0.1 eV per atom below their measured enthalpies, and made volumes 5% too small, on average. Its competing phases and elements may have used any of our builds. Put on one zero, their energies agreed within 0.13 meV per atom in nine of ten, but about one magnetic run in fifty ended in another state."}, "notes": ["The values with spin–orbit coupling rest on a further run, with no atom moved. All the others leave it out.", "The hull is built from a list of measured and predicted phases of these elements, in the same method. Most of those were relaxed by a learned potential and then loosely by DFT, which in a few left the potential's cell as it was.", "The formation energy leaves out zero-point energy, which matters with so much hydrogen.", "The cohesive energy is relative to free atoms, and not to free molecules.", "An organic compound can lie far above the hull and still keep, since its bonds change only over high barriers.", "The groups are judged by their atoms' distances, and leave out bonds to metals.", "A label such as H1 counts that element's sites, in the structure's order.", "Our list of phases has no other structure of this formula, so none was compared.", "In a crystal of molecules, the gap in r²SCAN+rVV10 was typically 35 to 45% narrower than by G₀W₀ in our tests."], "values": {"formation_energy_eV_per_atom": -0.677, "energy_above_hull_meV_per_atom": 42, "cohesive_energy_eV_per_atom": 3.44, "band_gap_eV": 4.21, "gap_is_direct": true, "least_direct_gap_eV": 4.21, "density_g_per_cm3": 2.61, "volume_Å3_per_atom": 19.07, "magnetic_order": "none", "formation_energy_with_spin_orbit_eV_per_atom": -0.675, "band_gap_with_spin_orbit_eV": 4.2, "least_direct_gap_with_spin_orbit_eV": 4.2, "covalent_groups_of_non_metals_per_formula_unit": {"CH3": 1}, "dimensions_of_bonding": 0, "is_polar": false, "nearest_neighbours_Å": {"C–H": 1.09, "Sn–C": 2.12, "Sn–Cl": 2.32}, "neighbours": {"Sn": "1 C at 2.12 Å and 3 Cl (1 at 2.32 and 2 at 2.35 Å) [SnCCl₃ tetrahedron, angles 98 to 122°]", "C": "3 H at 1.09 Å and 1 Sn at 2.12 Å", "H1": "1 C at 1.09 Å", "H2": "1 C at 1.09 Å", "Cl1": "1 Sn at 2.32 Å", "Cl2": "1 Sn at 2.35 Å"}, "lowest_mixture_of_other_formulas": [{"formula": "CH4", "space_group": "I-43m", "share_of_atoms": 0.469, "formation_energy_eV_per_atom": -0.258, "structure_is_from": "the Materials Project"}, {"formula": "SnCl4", "space_group": "P2_1/c", "share_of_atoms": 0.312, "formation_energy_eV_per_atom": -1.183, "structure_is_from": "the Materials Project"}, {"formula": "SnCl2", "space_group": "Pnma", "share_of_atoms": 0.188, "formation_energy_eV_per_atom": -1.218, "structure_is_from": "the Materials Project"}, {"formula": "C", "share_of_atoms": 0.031}], "energy_above_that_mixture_meV_per_atom": 42}, "measured": ["Measured at an unlisted temperature: a = 6.411 Å, b = 9.564 Å and c = 10.637 Å (Frank et al., Acta Crystallographica C, 1994; COD 2010302). The relaxed volume is 6.5% smaller. In the measured cell, the relaxed fractional coordinates put every atom within 0.26 Å of its measured place. One Sn atom's nearest C in the measured crystal lies at 2.07 Å, and in the relaxed one those two lie 2.12 Å apart. Either the calculation or the measurement may be at fault, since published coordinates are often much less sure than the cell.", "Measured: volume 20.38 Å³/atom (293 K, diffraction)."], "structure": {"cell": {"a": 6.317, "b": 9.497, "c": 10.169}, "sites": [["Sn", "4c", -0.0002, 0.25, 0.0249], ["C", "4c", 0.1647, 0.25, 0.477], ["H", "4c", 0.115, 0.25, 0.3746], ["H", "8d", 0.1127, 0.1555, 0.5278], ["Cl", "4c", 0.197, 0.25, 0.8322], ["Cl", "8d", 0.149, 0.0633, 0.1455]], "relaxed_in": "r²SCAN+rVV10", "before_relaxation": {"source": "a measured one from the Crystallography Open Database", "space_group": "Pnma", "cell": {"a": 6.411, "b": 9.564, "c": 10.637}, "sites": [["Sn", "4c", 0.0231, 0.25, 0.0296], ["C", "4c", 0.1996, 0.25, 0.4686], ["H", "4c", 0.138, 0.25, 0.385], ["H", "8d", 0.136, 0.169, 0.513], ["Cl", "4c", 0.2001, 0.25, 0.8434], ["Cl", "8d", 0.1692, 0.0646, 0.139]]}}, "notes_on_the_results": {"notes": ["DFT reaches this structure both by itself and after a learned potential has taken the relaxation's first steps. No distortion of lower symmetry was looked for, except any that an order of spins or orbitals brings, so the crystal may be unstable against one.", "Its volume ends 6% smaller than in the measured structure from which it began. The calculation leaves out thermal and zero-point expansion.", "The strongest bonds, judged by their lengths, form separate SnCH₃Cl₃ groups, and the shortest contact between those is H–Cl at 2.83 Å. Between atoms other than H it is C–Cl at 3.53 Å.", "The formation energy is relative to grey Sn, graphite, H₂ molecules and Cl₂ molecules.", "The relaxed crystal is itself among the listed phases, and the Materials Project or the COD lists a sample in its space group.", "No moments survive from a start with parallel spins.", "The band gap is direct, at Γ."]}, "run_times": {"relaxation_and_ground_state": ["The learned potential PET-MAD, first guess at the structure, which DFT may not use (32 atoms): 24 s on 4 vCPUs (AMD EPYC).", "r²SCAN+rVV10 single point, 2 runs (32 atoms, 16 k-points, spin-polarised): 8 s each on 16 vCPUs (AMD EPYC).", "r²SCAN+rVV10 single point (32 atoms, 12 k-points): 8 s on 4 vCPUs (AMD EPYC).", "r²SCAN+rVV10 relaxation, 4 runs (32 atoms): from 9 s (12 k-points, 5 steps) to 23 s (16 k-points, 9 steps) on 16 vCPUs, summing to 58 s.", "r²SCAN+rVV10 single point with band energies, 2 runs (32 atoms, 16 k-points): 11 s (bands at 4 k-points) and 15 s (bands at 54 k-points) on 16 vCPUs (AMD EPYC).", "r²SCAN+rVV10+SOC single point with band energies (32 atoms, 12 k-points, bands at 12 k-points): 15 s on 16 vCPUs (AMD EPYC).", "Together these used 33 vCPU-minutes."]}}